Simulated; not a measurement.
{"formula": "Li2MnScS4", "space_group": "P2/m", "property": "magnetocrystalline anisotropy and orbital moments", "method": {"name": "r²SCAN with spin–orbit coupling, in the projected form, by second variation, summed by tetrahedra", "program": "dft", "known_error": "On 20 ferromagnetic metals in our tests, given their measured structures and orders, it had the measured easy direction for 16 and the anisotropy constant within a factor of two for 10, but another order can reverse its sign. r²SCAN has no unique form for spins that can tilt. On 60 random magnets with small cells, in the DFT code but with smearing, older PAW data and coarser k-meshes, the spin–orbit part in its multicollinear form, which we trust less, differed from the projected form's by a median of 21%, and had the other sign for 6. In the projected form, second variation came within 10% of self-consistent runs for 56 of the 58 of those that had both."}, "notes": ["These values belong to the calculated collinear order, which may well not be the real one, and another order would have others.", "The anisotropy field is 2K/M, the magnetic hardness is √(K/μ₀M²), and the bound on the energy product is for a coercivity as large as that field.", "The anisotropy is for 0 K, and includes the dipolar energy.", "An element's sites are numbered as they come in the structure.", "The remaining notes are on the crystal's structure and ground state.", "Without a U, r²SCAN can turn an insulating sulfide or selenide with moments into a metal, as r²SCAN did GaV₄S₈ in our tests, though most such metals had no gap in HSE06 either.", "r²SCAN can give a metal moments that are too large, or that the real one lacks, and can choose the wrong order."], "structure": {"cell": {"a": 6.211, "b": 3.639, "c": 6.382, "beta": 108.58}, "sites": [["Li", "1a", 0, 0, 0], ["Li", "1e", 0.5, 0.5, 0], ["Mn", "1f", 0, 0.5, 0.5], ["Sc", "1g", 0.5, 0, 0.5], ["S", "2m", 0.239, 0, 0.7368], ["S", "2n", 0.2417, 0.5, 0.2658]], "relaxed_in": "r²SCAN", "starting_structure": "a calculated one from the Alexandria database"}, "values": {"anisotropy_constant_MJ_per_m3": 0.043, "anisotropy_energy_meV_per_magnetic_atom": 0.036, "easy_axis": "b", "hard_axis": "[1 0 −1]", "direction_is_clear_of_the_k_point_error": true, "anisotropy_field_T": 0.31, "magnetic_hardness_parameter": 0.68, "bound_on_the_energy_product_kJ_per_m3": 23, "spin_magnetisation_T": 0.34}, "ground_state": {"method": "r²SCAN", "program": "dft", "energy_above_hull_meV_per_atom": 29, "magnetic_order": "ferromagnetic"}, "notes_on_the_results": {"notes": ["Spin–orbit coupling is added to the collinear state by second variation. In r²SCAN the spin moments within atomic spheres are Mn 3.81, S2 −0.03 μB.", "The easiest direction is b. Spins along [1 0 0.97] cost 0.0363 meV per magnetic atom more, and along [1 0 −1], the hardest, 0.2052. The barrier between the first two is K = 0.043 MJ/m³, to within about 0.001 from the k-points and how they are summed.", "In meV per magnetic atom, the energy along [1 0 0.97] less that along b is made of −0.008 from spin–orbit coupling in second variation with smearing, +0.000 from removing the smearing and +0.044 from the dipolar fields between the atoms (without a sample's shape). Half the change in each element's spin–orbit energy is Li +0.000, Mn −0.014, Sc +0.000, S +0.005. That splits what two elements cause together equally between them, and would add up to the first part if second order were exact.", "Orbital moments projected on orthogonalised (Löwdin) atomic orbitals are all under 0.002 μB.", "The dipolar part is summed over the spin density of the run without spin–orbit coupling. It leaves out each atom's field on itself, taking an atom to be all the points that lie nearest to it. With touching spheres as the atoms, it would be +0.043 meV per magnetic atom, in place of +0.044.", "In its projected form, r²SCAN sees the spin density only along the direction that is being tested, so a tilt of the spins away from that direction has no exchange field.", "The finest k-mesh has 2,304 points. The directions' energies are summed on it by tetrahedra, which have no smearing but converge more slowly with the k-mesh. The density, the spin and orbital moments and the elements' shares have a Gaussian smearing of 0.1 eV. The PAW data and the cutoff, of 528 eV, are the defaults of the DFT code."]}, "run_times": {"this_property": ["r²SCAN single point (8 atoms, 288 k-points, spin-polarised): 24 s on 4 vCPUs (Intel Xeon).", "NumPy and SciPy, dipolar sum over the spin density: 5 s on 4 vCPUs (Intel Xeon).", "r²SCAN single point with force-theorem magnetic anisotropy, continued from the converged state (8 atoms, 288 k-points, 2,304-point k-mesh for the non-self-consistent bands, spin-polarised): 3.5 min on 4 vCPUs (Intel Xeon).", "Together these used 16 vCPU-minutes."]}}